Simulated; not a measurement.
{"material": "amorphous SiO₂/largely crystalline HfO₂ with an oxide layer of 75% U and 25% Al", "family": "dipole layers between amorphous silica and largely crystalline hafnia", "design": {"dopant": "U", "codopant": "Al", "share": 25}, "added_cations_1e14_per_cm2": {"Al": 1.81, "U": 5.44}, "method": "Learned potentials made this structure. NEP89 quenched the two films, and PET-MAD relaxed them, and then, with every mass set to 25 u, melted the middle of the stack at 5000 K, held it at 3200 K for 4.5 ps, cooled it to 1400 K in 9 ps and then to 100 K, and relaxed it. r²SCAN at 500 eV (PAW, Γ point, dipole correction) then relaxed it for up to 12 steps, towards 0.12 eV/Å. Atoms tagged 0 stayed where the potentials put them, and those tagged 2 moved as one body. The undoped stacks' and crystalline oxides' values were calculated beforehand in the DFT code, with the same PAW files. A threshold shift is the vacuum step of a blank, which is the same stack with a layer of HfO₂, less this stack's.", "check_against_measurements": "This method missed its check: for six elements, differences between mean shifts were 0.32 V off, where 0.25 was allowed and predicting no change gives 0.44. That supports a large change's direction, and not its size. The other quantities are unchecked. Measured with Al alone, in other stacks: +40 mV for each 10¹⁴/cm² (Suarez-Segovia et al., IEEE Electron Device Letters), and +0.12 V for 0.56 nm of its oxide (Zheng et al., IEEE Transactions on Electron Devices, 2022). No measured shift was compared for U.", "limits": "There is no silicon channel, gate metal or fixed charge, and the layer was put at the interface by hand. The potentials have no explicit long-range electrostatics. PET-MAD's energies favour large dipoles more than r²SCAN's do, so it probably exaggerates differences between layers. The slab's free faces can set its gap. The melt's height is fixed by an assumed volume for each oxide, which the added thickness mostly repeats.", "note": "This is one small glass. Its step scatters from glass to glass by 0.6 to 1.2 V, depending on the layer, so only the mean of many is a prediction. A state's shares are as the DFT code divides it among the atoms, and another division would give other shares.", "zero_of_the_shifts": "The blank only adds HfO₂ to HfO₂, which should shift nothing, yet its vacuum step lies 0.26 ± 0.05 V from that of the stack with no layer, for an unknown cause. So the zero of these shifts is unsure by about that much, and those from the blank were mostly more negative than the measured ones. This layer's mean shift is negative from the blank and positive from the stack with no layer, so the calculation doesn't show which way it moves a threshold.", "threshold_shift_of_all_cells_V": {"mean": -0.113, "standard_error": 0.063, "cells": 118, "mean_from_the_stack_with_no_layer": 0.161}, "r2SCAN": {"vacuum_step_hafnia_less_silica_eV": -1.774, "slab_gap_eV": 1.109, "highest_filled_state_shares": {"O": 0.77, "Si": 0.02, "Hf": 0.0, "U": 0.21, "Al": 0.0}, "lowest_empty_state_shares": {"O": 0.1, "Si": 0.0, "Hf": 0.0, "U": 0.9, "Al": 0.0}, "threshold_shift_V": -0.051, "largest_force_left_eV_per_angstrom": 0.119, "dopants": {"Al": {"effective_coordination_number": 4.16, "oxygen_bond_angstrom": 1.803, "share_of_its_oxygens_on_Si": 0.22, "share_of_its_oxygens_on_Hf": 0.56}, "U": {"effective_coordination_number": 4.58, "oxygen_bond_angstrom": 2.024, "share_of_its_oxygens_on_Si": 0.32, "share_of_its_oxygens_on_Hf": 0.32}}, "Si_O_Si_bridges": 43, "oxygens_on_one_Si": 10, "O_O_bonds": 0}, "structure_from_the_learned_potentials": {"cell_angstrom": [10.5, 10.5, 30.0], "elements": "O Si O O O O O O Si Si O O O Si O O O Si O O Si O O O Si Si O Si Si Si Si O O O O O O Si Si O Si O Si O O O O O Si Si O O O Si O O O Si O O Si O Si O O Si Si O O O O O Hf O O O Hf O O O O O O O O O Hf O Hf O O O O O O O Hf O O O O O Hf O Hf O O O Hf O Hf Hf Hf O O O Hf O Hf Hf O O O Hf Hf O Hf O Hf O O Hf O O O Hf O Hf Hf Hf O Hf O O O O O O O O O O O O O O U O O U Al Al O U U O U O O O O U O", "tags": "11000011000111110101000110110001100010001001010111000100100101010110100021211122221122221212212211122111121222221212111121122122212211111212211111111111111111111111111111111", "positions_angstrom": [[8.998, 3.066, 12.032], [0.879, 1.021, 9.401], [7.84, 9.416, 5.749], [8.157, 5.403, 7.538], [1.144, 0.239, 5.996], [3.814, 4.537, 5.736], [4.604, 9.914, 10.067], [6.196, 8.524, 13.56], [5.002, 1.686, 6.271], [2.759, 5.348, 6.699], [5.724, 2.92, 5.526], [3.807, 1.334, 11.794], [6.693, 0.984, 9.81], [0.849, 1.09, 14.56], [5.179, 3.168, 10.138], [6.387, 0.289, 18.707], [7.448, 3.324, 9.047], [8.569, 4.557, 11.563], [1.737, 1.59, 8.118], [8.036, 0.234, 14.536], [8.158, 5.497, 5.911], [0.932, 2.723, 5.798], [3.029, 6.828, 6.118], [9.136, 4.886, 10.041], [8.626, 9.267, 11.257], [9.995, 9.21, 8.801], [9.778, 8.648, 10.275], [9.79, 1.671, 11.826], [6.322, 9.556, 6.315], [4.019, 7.942, 6.733], [8.679, 4.283, 8.589], [5.245, 5.754, 10.095], [5.423, 5.585, 16.848], [1.177, 5.092, 6.598], [6.14, 9.698, 7.933], [0.122, 8.522, 5.753], [0.032, 1.284, 13.198], [4.744, 5.787, 8.595], [5.435, 4.437, 5.98], [9.903, 0.354, 8.851], [5.455, 4.467, 11.087], [5.652, 0.36, 5.655], [0.051, 3.935, 6.376], [3.54, 6.965, 13.858], [9.838, 3.474, 7.77], [4.719, 2.85, 14.634], [8.956, 8.503, 7.789], [1.995, 0.099, 10.178], [1.188, 9.188, 16.287], [6.172, 2.356, 9.169], [4.578, 7.365, 8.17], [5.369, 8.294, 5.901], [9.338, 4.465, 5.422], [3.393, 10.474, 11.04], [8.583, 6.984, 5.511], [2.973, 9.179, 6.642], [0.28, 1.982, 10.559], [1.333, 9.26, 6.6], [5.412, 1.902, 7.817], [0.239, 5.041, 16.224], [9.041, 8.372, 6.167], [8.869, 8.359, 12.584], [1.845, 1.586, 6.498], [7.189, 9.09, 10.469], [5.596, 4.886, 7.542], [9.333, 7.06, 13.463], [6.142, 9.983, 9.56], [3.397, 1.702, 6.089], [8.88, 0.34, 11.545], [3.217, 5.222, 8.282], [0.969, 8.95, 8.156], [6.674, 5.241, 5.281], [6.45, 7.732, 24.292], [4.81, 10.323, 14.627], [10.406, 5.993, 24.666], [4.168, 4.21, 19.075], [7.958, 9.415, 19.255], [9.336, 2.584, 21.097], [2.348, 9.489, 24.713], [5.153, 9.48, 24.662], [2.666, 4.234, 22.889], [10.447, 4.245, 22.702], [4.012, 6.046, 20.991], [2.761, 5.845, 17.129], [2.348, 5.983, 24.707], [7.922, 0.735, 22.901], [6.448, 0.732, 24.289], [7.594, 9.485, 24.719], [0.214, 4.216, 20.671], [10.453, 0.736, 22.706], [8.855, 0.731, 19.141], [10.398, 2.496, 24.656], [2.672, 0.734, 22.898], [3.197, 9.313, 12.183], [5.203, 7.726, 22.704], [7.925, 7.739, 22.908], [2.721, 9.349, 19.228], [4.197, 7.62, 18.786], [1.625, 4.245, 19.031], [5.196, 4.231, 22.696], [2.342, 2.488, 24.708], [0.285, 7.837, 16.554], [5.315, 0.559, 20.502], [9.271, 9.501, 21.027], [2.754, 2.512, 19.443], [10.455, 7.75, 22.713], [0.429, 6.833, 13.892], [7.919, 4.24, 22.896], [3.786, 5.983, 23.179], [7.589, 2.485, 24.707], [9.037, 5.989, 23.192], [1.199, 4.237, 24.286], [2.726, 5.956, 19.378], [5.202, 0.728, 22.701], [6.678, 7.599, 18.861], [5.151, 5.976, 24.658], [5.437, 7.632, 20.604], [5.771, 2.6, 17.248], [0.148, 7.765, 20.585], [7.335, 2.146, 18.53], [5.147, 2.484, 24.655], [4.011, 9.301, 20.971], [5.642, 8.246, 16.117], [1.204, 7.739, 24.296], [1.199, 0.738, 24.29], [3.68, 0.698, 19.218], [3.788, 9.484, 23.184], [7.594, 5.982, 24.717], [9.032, 2.489, 23.182], [8.177, 9.062, 17.021], [10.404, 9.497, 24.677], [3.783, 2.485, 23.178], [1.325, 5.959, 20.882], [1.216, 9.745, 20.45], [6.566, 9.368, 20.786], [8.115, 5.862, 19.238], [8.238, 6.132, 17.302], [6.444, 4.233, 24.284], [10.376, 0.916, 20.519], [9.041, 9.489, 23.196], [2.673, 7.737, 22.901], [5.592, 4.103, 20.577], [1.623, 7.623, 19.128], [9.316, 5.984, 21.036], [8.752, 2.655, 17.169], [2.917, 2.763, 17.233], [0.422, 10.176, 15.271], [0.722, 1.798, 18.649], [4.433, 4.449, 12.295], [4.081, 2.512, 21.045], [1.388, 2.442, 20.923], [1.856, 3.34, 12.414], [9.29, 7.769, 19.119], [6.965, 4.578, 11.609], [8.599, 7.427, 14.888], [6.564, 5.934, 20.773], [4.373, 3.923, 16.715], [2.423, 1.132, 14.28], [2.758, 4.542, 14.952], [3.344, 2.885, 13.297], [9.041, 7.492, 16.659], [5.526, 7.238, 17.549], [2.421, 8.427, 15.523], [4.048, 8.754, 14.01], [1.738, 6.219, 15.39], [9.656, 4.431, 18.952], [7.079, 9.356, 15.149], [9.025, 5.706, 12.626], [7.006, 4.144, 19.07], [0.526, 2.298, 15.614], [1.818, 9.909, 17.551], [0.115, 3.291, 17.342], [6.5, 2.219, 20.474]]}, "structure_after_r2SCAN": {"cell_angstrom": [10.5, 10.5, 30.0], "elements": "O Si O O O O O O Si Si O O O Si O O O Si O O Si O O O Si Si O Si Si Si Si O O O O O O Si Si O Si O Si O O O O O Si Si O O O Si O O O Si O O Si O Si O O Si Si O O O O O Hf O O O Hf O O O O O O O O O Hf O Hf O O O O O O O Hf O O O O O Hf O Hf O O O Hf O Hf Hf Hf O O O Hf O Hf Hf O O O Hf Hf O Hf O Hf O O Hf O O O Hf O Hf Hf Hf O Hf O O O O O O O O O O O O O O U O O U Al Al O U U O U O O O O U O", "tags": "11000011000111110101000110110001100010001001010111000100100101010110100021211122221122221212212211122111121222221212111121122122212211111212211111111111111111111111111111111", "positions_angstrom": [[8.973, 3.131, 12.036], [0.84, 1.056, 9.373], [7.84, 9.416, 5.749], [8.157, 5.403, 7.538], [1.144, 0.239, 5.996], [3.814, 4.537, 5.736], [4.507, 9.907, 10.005], [6.046, 8.098, 13.496], [5.002, 1.686, 6.271], [2.759, 5.348, 6.699], [5.724, 2.92, 5.526], [3.709, 1.308, 11.736], [6.593, 1.0, 9.846], [0.674, 1.05, 14.433], [5.126, 3.201, 10.084], [6.03, 0.234, 18.522], [7.448, 3.324, 9.047], [8.486, 4.589, 11.523], [1.737, 1.59, 8.118], [7.761, 0.308, 14.728], [8.158, 5.497, 5.911], [0.932, 2.723, 5.798], [3.029, 6.828, 6.118], [9.095, 4.918, 10.032], [8.524, 9.352, 11.203], [9.995, 9.21, 8.801], [9.705, 8.69, 10.294], [9.711, 1.73, 11.715], [6.322, 9.556, 6.315], [4.019, 7.942, 6.733], [8.679, 4.283, 8.589], [5.206, 5.779, 10.111], [5.065, 5.573, 16.682], [1.177, 5.092, 6.598], [6.14, 9.698, 7.933], [0.122, 8.522, 5.753], [-0.023, 1.214, 13.017], [4.744, 5.787, 8.595], [5.435, 4.437, 5.98], [9.903, 0.354, 8.851], [5.385, 4.47, 11.067], [5.652, 0.36, 5.655], [0.051, 3.935, 6.376], [3.258, 6.854, 13.788], [9.838, 3.474, 7.77], [4.616, 2.837, 14.608], [8.956, 8.503, 7.789], [1.883, 0.104, 10.195], [0.944, 9.136, 16.109], [6.15, 2.378, 9.16], [4.578, 7.365, 8.17], [5.369, 8.294, 5.901], [9.338, 4.465, 5.422], [3.305, 10.443, 10.987], [8.583, 6.984, 5.511], [2.973, 9.179, 6.642], [0.196, 2.067, 10.462], [1.333, 9.26, 6.6], [5.412, 1.902, 7.817], [0.006, 5.011, 15.849], [9.041, 8.372, 6.167], [8.676, 8.516, 12.62], [1.845, 1.586, 6.498], [7.084, 9.108, 10.469], [5.596, 4.886, 7.542], [9.193, 7.128, 13.373], [6.058, 10.005, 9.537], [3.397, 1.702, 6.089], [8.739, 0.436, 11.44], [3.217, 5.222, 8.282], [0.969, 8.95, 8.156], [6.674, 5.241, 5.281], [6.014, 7.622, 24.04], [4.843, 10.21, 14.198], [9.97, 5.884, 24.413], [3.758, 4.14, 18.839], [7.56, 9.325, 19.009], [8.918, 2.473, 20.829], [1.912, 9.38, 24.46], [4.717, 9.371, 24.41], [2.231, 4.125, 22.636], [10.012, 4.136, 22.45], [3.607, 5.941, 20.751], [2.411, 5.859, 16.945], [1.913, 5.874, 24.454], [7.487, 0.626, 22.649], [6.013, 0.623, 24.036], [7.159, 9.376, 24.466], [-0.175, 4.09, 20.435], [10.018, 0.627, 22.453], [8.504, 0.61, 18.891], [9.963, 2.387, 24.404], [2.237, 0.625, 22.645], [3.106, 9.258, 12.115], [4.768, 7.617, 22.452], [7.49, 7.63, 22.656], [2.341, 9.263, 19.049], [3.812, 7.576, 18.572], [1.208, 4.165, 18.766], [4.76, 4.122, 22.444], [1.907, 2.379, 24.455], [0.061, 7.784, 16.382], [4.916, 0.475, 20.284], [8.847, 9.344, 20.754], [2.382, 2.424, 19.159], [10.02, 7.641, 22.46], [0.306, 6.972, 13.703], [7.484, 4.131, 22.643], [3.351, 5.874, 22.927], [7.154, 2.376, 24.455], [8.602, 5.88, 22.94], [0.763, 4.128, 24.033], [2.325, 5.865, 19.162], [4.766, 0.618, 22.449], [6.315, 7.487, 18.598], [4.716, 5.867, 24.405], [5.048, 7.542, 20.372], [5.41, 2.515, 17.174], [-0.265, 7.665, 20.332], [7.002, 2.057, 18.407], [4.712, 2.375, 24.402], [3.606, 9.218, 20.754], [5.209, 8.296, 15.908], [0.769, 7.63, 24.043], [0.764, 0.629, 24.038], [3.298, 0.61, 18.995], [3.353, 9.375, 22.932], [7.159, 5.873, 24.464], [8.597, 2.38, 22.93], [7.822, 8.947, 16.806], [9.969, 9.388, 24.424], [3.347, 2.376, 22.926], [0.911, 5.841, 20.644], [0.812, 9.663, 20.238], [6.158, 9.263, 20.539], [7.695, 5.747, 18.995], [8.037, 5.951, 17.081], [6.009, 4.124, 24.032], [9.996, 0.812, 20.279], [8.606, 9.38, 22.944], [2.238, 7.628, 22.648], [5.169, 4.03, 20.358], [1.246, 7.546, 18.938], [8.896, 5.922, 20.74], [8.376, 2.554, 16.936], [2.587, 2.687, 17.015], [0.224, 10.105, 15.045], [0.292, 1.776, 18.367], [4.342, 4.414, 12.261], [3.665, 2.438, 20.787], [0.987, 2.33, 20.646], [1.71, 3.347, 12.389], [8.976, 7.701, 18.736], [6.889, 4.532, 11.606], [8.461, 7.375, 14.81], [6.154, 5.856, 20.554], [4.091, 3.834, 16.505], [2.261, 1.186, 14.295], [2.628, 4.458, 14.835], [3.233, 2.843, 13.198], [8.829, 7.429, 16.703], [5.104, 7.247, 17.296], [2.238, 8.399, 15.416], [3.914, 8.624, 13.922], [1.519, 6.189, 15.19], [9.223, 4.244, 18.741], [6.991, 9.196, 14.811], [8.883, 5.809, 12.52], [6.61, 4.057, 18.881], [0.145, 2.235, 15.432], [1.465, 9.903, 17.388], [-0.316, 3.273, 17.098], [6.095, 2.14, 20.298]]}, "run_times": ["melt and quench of 2 cells with the learned potential PET-MAD, 64 runs (173 atoms): 2,999 to 6,741 s each on 4 vCPUs (AMD EPYC, Intel Xeon).", "r²SCAN relaxation, 126 runs (173 atoms): 633 to 6,068 s each on 16 vCPUs (AMD EPYC, Intel Xeon).", "HSE06 single point, 4 runs (173 atoms): 687 to 966 s each on 16 vCPUs (AMD EPYC, Intel Xeon)."]}